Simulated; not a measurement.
{"formula": "VCoSb", "space_group": "F-43m", "property": "Bader charges", "method": {"name": "r²SCAN, with Bader's analysis of the density", "program": "our DFT code", "known_error": "In our tests on over 100 crystals, our DFT code's and VASP's mean charges of an element differed by 0.01 e in the median, and by about 0.3 e at most, in perchlorates, where our DFT code's match a calculation with all the electrons."}, "notes": ["A Bader charge is not an oxidation state: in a salt it's usually smaller, and in an alloy it also counts how the atoms share the space.", "Our own script averages the atoms' charges, and gives any maximum of the density on a bond between two like atoms of a non-metal or metalloid to those atoms.", "Electrons between the atoms, as in an electride, count as an atom's unless the density has a maximum there.", "The values leave out spin–orbit coupling.", "The remaining notes are on the crystal's structure and ground state.", "r²SCAN puts the magnetic metals Cr, Fe and Co too low in energy beside many of their compounds, so one that has been made can seem unstable, most of all where that element is among its competing phases.", "r²SCAN can give a metal moments that are too large, or that the real one lacks, and can choose the wrong order.", "r²SCAN's large moments on V made several metals' volumes over 5% too large in our tests."], "values": {"mean_charges_e": {"V": 1.06, "Co": -0.74, "Sb": -0.32}, "mean_basin_volumes_Å3": {"V": 11.4, "Co": 14.5, "Sb": 23.1}}, "structure": {"cell": {"a": 5.812}, "sites": [["V", "4a", 0, 0, 0], ["Co", "4c", 0.25, 0.25, 0.25], ["Sb", "4b", 0.5, 0.5, 0.5]], "relaxed_in": "r²SCAN", "starting_structure": "a calculated one from the Materials Project"}, "ground_state": {"method": "r²SCAN", "program": "our DFT code", "energy_above_hull_meV_per_atom": 53, "magnetic_order": "ferrimagnetic"}, "run_times": {"this_property": ["Our DFT code, r²SCAN single point with Bader charges (3 atoms, 16×16×16 k-mesh, spin-polarised): 74 s on 4 vCPUs (AMD EPYC)."]}}